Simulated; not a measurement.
{"material": "CaZn2Al2", "structure_type": "space group I4/mmm", "space_group": "I4/mmm (139)", "method": "Plane-wave PAW DFT, on a perfect, fully ordered crystal. r²SCAN, PBEsol and RPBE each relaxed it at 0 K within its space group, and searched its primitive cell for a lower electronic or magnetic state. Each keeps its own lattice. The main method is r²SCAN, whose lattice and moments any further method takes, with no such search. Spin–orbit coupling is left out unless it's named. Each film or square line is a flawless single crystal at 295 K, with the bulk's bands, and with walls that are assumed to scatter every electron diffusely. Grain boundaries, liners, surface states and confinement are left out, so the narrowest widths only show that model's limit. It's solved in the relaxation-time approximation, in which each state takes the transport time of the nearest patch of the Fermi surface in the bulk's full Boltzmann solution for scattering by phonons. A mean is over 192 evenly spread orientations, as for long grains in series.", "lab_check": "This model passed its lab check on elemental metals' films. With diffuse faces the main method differed from 16 measured rises in resistivity of thin single-crystal films, of 6 elemental metals and nearly all from one laboratory, by 39% on average (12 too low), where our limit for passing is 50%, and gave about half of the one magnet's. It differed from 12 less certain values by a factor of 1.5 on average. An earlier study of this model missed a stricter limit on more films. Lines are unchecked. No compound has a firm check.", "conventional_cell_by_method": {"r²SCAN": {"a_A": 4.1043, "c_A": 11.2719}, "PBEsol": {"a_A": 4.0759, "c_A": 11.2444}, "RPBE": {"a_A": 4.166, "c_A": 11.5787}}, "primitive_cell_in_r²SCAN": {"vectors_A": [[-2.0522, 2.0522, 5.6359], [2.0522, -2.0522, 5.6359], [2.0522, 2.0522, -5.6359]], "fractional_sites": [["Ca", 0.0, 0.0, 0.0], ["Zn", 0.3909, 0.3909, 0.0], ["Zn", 0.6091, 0.6091, 0.0], ["Al", 0.75, 0.25, 0.5], ["Al", 0.25, 0.75, 0.5]]}, "largest_difference_from_a_fuller_solution_on_the_Cartesian_axes_at_5_to_20_nm_percent": {"r²SCAN": 1.2, "PBEsol": 1.0, "RPBE": 1.3}, "widths_nm": [2, 3, 4, 5, 7, 10, 15, 20, 30, 50], "mean_resistivity_uohm_cm": {"r²SCAN": {"bulk": 8.67, "film": [33.4, 26.1, 22.2, 19.7, 16.8, 14.4, 12.5, 11.5, 10.5, 9.72], "line": [66.6, 47.5, 37.9, 32.1, 25.4, 20.3, 16.3, 14.3, 12.3, 10.8]}, "PBEsol": {"bulk": 8.36, "film": [32.4, 25.3, 21.5, 19.1, 16.2, 14.0, 12.1, 11.1, 10.2, 9.39], "line": [64.7, 46.2, 36.8, 31.2, 24.6, 19.7, 15.8, 13.8, 11.9, 10.4]}, "RPBE": {"bulk": 9.82, "film": [35.5, 27.9, 23.8, 21.2, 18.1, 15.7, 13.7, 12.7, 11.7, 10.9], "line": [69.1, 49.6, 39.7, 33.8, 26.9, 21.7, 17.6, 15.5, 13.5, 11.9]}}, "least_and_most_of_the_orientations_tried_in_r²SCAN_uohm_cm": {"film": {"5 nm": [14.4, 24.3], "10 nm": [11.2, 17.1], "20 nm": [9.44, 13.3]}, "line": {"5 nm": [24.7, 37.1], "10 nm": [16.5, 23.0], "20 nm": [12.1, 16.0]}}, "by_top_face_in_r²SCAN_uohm_cm": {"(001), with the current along [100]": {"film": {"5 nm": 14.4, "10 nm": 11.2, "20 nm": 9.44}, "line": {"5 nm": 28.8, "10 nm": 18.2, "20 nm": 12.8}}, "(001), with the current at right angles to [100]": {"film": {"5 nm": 14.4, "10 nm": 11.2, "20 nm": 9.44}, "line": {"5 nm": 28.7, "10 nm": 18.2, "20 nm": 12.8}}, "(100), with the current along [010]": {"film": {"5 nm": 18.6, "10 nm": 13.8, "20 nm": 10.9}, "line": {"5 nm": 28.8, "10 nm": 18.2, "20 nm": 12.8}}, "(100), with the current at right angles to [010]": {"film": {"5 nm": 17.6, "10 nm": 14.5, "20 nm": 12.6}, "line": {"5 nm": 26.1, "10 nm": 18.8, "20 nm": 14.7}}, "(110), with the current along [1-10]": {"film": {"5 nm": 19.2, "10 nm": 13.6, "20 nm": 10.6}, "line": {"5 nm": 26.1, "10 nm": 16.9, "20 nm": 12.2}}, "(110), with the current at right angles to [1-10]": {"film": {"5 nm": 19.4, "10 nm": 15.3, "20 nm": 12.9}, "line": {"5 nm": 26.2, "10 nm": 19.0, "20 nm": 14.9}}, "(101), with the current along [010]": {"film": {"5 nm": 20.1, "10 nm": 14.2, "20 nm": 11.0}, "line": {"5 nm": 29.0, "10 nm": 18.4, "20 nm": 12.9}}, "(101), with the current at right angles to [010]": {"film": {"5 nm": 23.2, "10 nm": 16.7, "20 nm": 13.3}, "line": {"5 nm": 31.8, "10 nm": 21.0, "20 nm": 15.4}}, "(111), with the current along [1-10]": {"film": {"5 nm": 18.9, "10 nm": 13.5, "20 nm": 10.5}, "line": {"5 nm": 26.2, "10 nm": 16.9, "20 nm": 12.2}}, "(111), with the current at right angles to [1-10]": {"film": {"5 nm": 21.5, "10 nm": 16.0, "20 nm": 13.1}, "line": {"5 nm": 30.8, "10 nm": 20.5, "20 nm": 15.3}}}, "mean_resistivity_of_a_10_nm_line": {"range_across_methods_as_percent_of_their_mean": 9.7, "over_copper's_in_the_same_functional": {"r²SCAN": 2.5, "PBEsol": 2.45, "RPBE": 2.5}}, "mean_resistivity_of_a_5_nm_line": {"range_across_methods_as_percent_of_their_mean": 8.1, "over_copper's_in_the_same_functional": {"r²SCAN": 2.21, "PBEsol": 2.17, "RPBE": 2.19}}, "run_times": ["r²SCAN relaxation of the crystal, with a search for lower electronic states, in the DFT code (5 atoms): 265 s on 32 vCPUs (Intel Xeon).", "PBEsol relaxation of the crystal, with a search for lower electronic states, in the DFT code (5 atoms): 161 s on 32 vCPUs (Intel Xeon).", "RPBE relaxation of the crystal, with a search for lower electronic states, in the DFT code (5 atoms): 538 s on 32 vCPUs (Intel Xeon).", "r²SCAN phonons and phonon-limited resistivity, in the DFT code (5 atoms): 119 s on one H100.", "PBEsol phonons and phonon-limited resistivity, in the DFT code (5 atoms): 78 s on one H100.", "RPBE phonons and phonon-limited resistivity, in the DFT code (5 atoms): 144 s on one H100."]}